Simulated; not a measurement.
{"material": "ScNiGa₂ on SiGe(110)", "family": "metallic compounds on silicon and germanium", "design": {"semiconductor": "SiGe", "face": "(110)", "contact": "ScNiGa2"}, "name": "ScNiGa₂ on SiGe(110)", "semiconductor": "SiGe", "semiconductor_face": "(110)", "contact": "ScNiGa2", "contact_structure": "relaxed from COD 1522446", "contact_space_group": "Cmcm", "spin": "none, so any magnetic order is left out", "terminating_element": null, "segregated_element": null, "method": "Periodic cells of alternating semiconductor and contact, each with two interfaces and its own orientation of the contact, which takes the strain. The learned potential PET-MAD chose each cell's endings and arrangement. Our DFT code then relaxed all but the semiconductor's middle in r²SCAN (PAW, 480 eV). A barrier joins r²SCAN's Fermi level to the bulk's HSE06 band edges through the electrostatic potential in that middle, with spin–orbit coupling in the valence edge. It and the interface energy are means of the cell's two interfaces. The interface energy is against the bulk semiconductor and the strained contact, whose strain energy is the learned potential's, at the chemical potentials given, which are in the middle of any range that is left free, and against the pure element for any added atoms. That with no reservoir has each cell at the potentials that favour it least, of those that the two crystals allow. A relaxation has settled once its forces are under 0.12 eV/Å and the next step promises under 0.03 eV, or once they are under 0.35 eV/Å and two steps have gained under 0.03 eV.", "check_against_measurements": {"summary": "This method failed its comparison with measurements on such contacts. Against published barriers of 12 compound contacts on Si and Ge, half of them sputtered nitrides and most with one reading, it was 0.30 eV off (root mean square). The difference between two contacts was 0.36 eV off, which is worse than the 0.26 eV of predicting none, and had the right sign in only 7 of 18 pairs that differ by 0.2 eV or more. Three of the nitrides, including the worst miss, had an amorphous layer at the interface, which the calculation lacks, but it fails without them too. SiGe and interface energies are unchecked. So these values are this method's, and aren't known to be a real contact's.", "properties": {}}, "notes": ["every interface is clean and at 0 K; the search lets the outer 3 to 4 Å of each crystal mix, which for a reactive metal can take up most or all of the contact, as that may be only 11 Å thick", "the search is short and can miss the lowest arrangement, and the barriers have no image lowering or band bending", "the k-mesh is shifted to leave out the zone's centre, so states at a band's very edge aren't sampled; a negative barrier means that the Fermi level lies in the band, and its size is rough", "VASP supplied the band edges' small steps from the k-mesh to the true extrema, and the spin–orbit shift", "SiGe is an ordered crystal, which stands for the alloy with equal parts"], "caution": "Some of these results are doubtful; see the notes after them.", "electron_barrier_eV": 0.33, "hole_barrier_eV": 0.7, "hse06_band_gap_eV": 1.03, "interface_energy_J_per_m2": 0.74, "interface_energy_with_no_reservoir_J_per_m2": 2.37, "values_are": "means over the cells", "cells_without_a_result": 0, "barrier_standard_error_eV": 0.14, "barrier_standard_error_is": "from the 0.14 eV by which such a contact's cells usually scatter", "chemical_potentials_against_the_elements_eV": {"Si": 0.01, "Ge": 0.01, "Sc": -0.93, "Ni": -0.93, "Ga": -0.46}, "cells": [{"contact_face": "(110)", "contact_strains_percent": [5.9, -7.0], "area_angstrom2": 65.2, "formula": "Ga24Ge37Ni12Sc19Si38", "electron_barrier_eV": 0.33, "hole_barrier_eV": 0.7, "interface_energy_J_per_m2": 0.74, "rough_electron_barriers_at_the_semiconductors_upper_and_lower_faces_from_the_field_in_its_middle_eV": [0.42, 0.24], "depth_of_the_deepest_atom_whose_bonding_differs_from_the_bulks_angstrom": 3.9, "k_mesh": [4, 4, 1], "largest_force_eV_per_angstrom": 0.08, "relaxation_settled": true, "thickest_mixed_layer_angstrom": 2.0, "contact_atoms": 55, "contact_atoms_over_3.6_angstrom_from_the_semiconductors": 30, "structure_from_the_learned_potential": {"lattice_angstrom": [[3.921, 5.545, 0.0], [-7.841, 5.545, 0.0], [-1.32, 2.448, 37.278]], "species": ["Ni", "Ni", "Ga", "Ga", "Ga", "Ga", "Ga", "Ga", "Ga", "Ga", "Ni", "Ni", "Sc", "Sc", "Sc", "Sc", "Si", "Ge", "Ge", "Si", "Ge", "Si", "Ge", "Sc", "Si", "Si", "Ge", "Si", "Si", "Ge", "Ge", "Si", "Ge", "Si", "Si", "Si", "Ge", "Ge", "Ge", "Si", "Si", "Si", "Ge", "Ge", "Ge", "Si", "Si", "Si", "Ge", "Ge", "Ge", "Si", "Si", "Si", "Ge", "Ge", "Ge", "Si", "Si", "Si", "Ge", "Ge", "Ge", "Si", "Si", "Si", "Ge", "Ge", "Ge", "Si", "Si", "Si", "Ge", "Ge", "Ge", "Ge", "Ge", "Si", "Ge", "Si", "Si", "Si", "Si", "Ge", "Ge", "Si", "Ge", "Sc", "Sc", "Ge", "Ge", "Si", "Si", "Si", "Sc", "Sc", "Sc", "Sc", "Ni", "Ni", "Ga", "Ga", "Ga", "Ga", "Ga", "Ga", "Ga", "Ga", "Ni", "Ni", "Sc", "Sc", "Sc", "Sc", "Ni", "Ni", "Ga", "Ga", "Ga", "Ga", "Ga", "Ga", "Ga", "Ga", "Ni", "Ni", "Sc", "Sc", "Sc", "Sc"], "cartesian_positions_angstrom": [[-0.962, 8.218, -15.706], [2.988, 5.434, -15.67], [0.773, 4.383, -15.227], [-3.135, 7.154, -15.132], [-0.808, 2.217, -15.048], [-4.705, 4.994, -14.984], [-0.635, 6.255, -14.353], [-4.643, 9.055, -14.319], [-3.034, 2.971, -14.193], [-7.053, 5.812, -13.912], [1.044, 2.674, -13.508], [-2.675, 5.442, -13.454], [-1.849, 8.503, -12.966], [1.819, 5.903, -12.998], [-4.719, 6.911, -12.392], [-1.146, 3.413, -12.228], [-1.114, 6.087, -11.825], [-3.831, 4.403, -11.745], [-3.936, 9.832, -11.762], [1.563, 3.378, -11.434], [-2.597, 7.518, -10.285], [0.377, 5.096, -10.239], [-1.642, 1.358, -10.101], [-0.034, 8.015, -10.041], [-3.985, 5.685, -9.742], [-3.781, 11.04, -9.699], [-5.949, 7.058, -9.704], [-1.916, 2.723, -7.97], [-1.958, 8.285, -7.936], [-0.005, 4.204, -7.948], [-3.892, 4.211, -7.806], [1.95, 2.83, -7.748], [-3.891, 9.689, -7.758], [-3.904, 5.569, -5.849], [-7.844, 5.564, -5.849], [-0.002, 5.538, -5.932], [-1.934, 6.94, -5.914], [-5.883, 6.926, -5.853], [1.954, 6.947, -5.921], [-1.96, 8.317, -3.921], [-5.881, 8.317, -3.921], [-1.96, 2.772, -3.921], [-3.921, 4.158, -3.921], [-3.921, 9.703, -3.921], [0.0, 4.158, -3.921], [-3.921, 5.545, -1.96], [0.0, 0.0, -1.96], [0.0, 5.545, -1.96], [-1.96, 6.931, -1.96], [-5.881, 6.931, -1.96], [1.96, 6.931, -1.96], [-1.96, 8.317, 0.0], [-5.881, 8.317, 0.0], [-1.96, 2.772, 0.0], [-3.921, 4.158, 0.0], [-3.921, 9.703, 0.0], [0.0, 4.158, 0.0], [-3.921, 5.545, 1.96], [-7.841, 5.545, 1.96], [0.0, 5.545, 1.96], [-1.96, 6.931, 1.96], [-5.881, 6.931, 1.96], [1.96, 6.931, 1.96], [-1.96, 8.317, 3.921], [1.96, 2.772, 3.921], [-1.96, 2.772, 3.921], [-3.921, 4.158, 3.921], [-3.921, 9.703, 3.921], [0.0, 4.158, 3.921], [-3.93, 5.555, 5.879], [-7.841, 5.504, 5.946], [-0.002, 5.568, 5.85], [-1.97, 6.934, 5.868], [-5.896, 6.929, 5.914], [1.98, 6.912, 5.865], [0.018, 4.157, 7.772], [-3.933, 4.133, 7.817], [-1.98, 8.303, 7.831], [-3.946, 9.656, 7.948], [-1.944, 2.772, 7.817], [-5.912, 8.256, 7.94], [0.104, 5.734, 9.598], [-3.939, 5.579, 9.76], [-1.927, 7.066, 9.864], [2.051, 6.974, 9.861], [-3.918, 11.006, 9.99], [-5.936, 7.006, 10.031], [-1.619, 3.993, 10.479], [-3.878, 7.825, 11.758], [0.501, 5.014, 11.971], [-3.65, 4.75, 12.078], [2.907, 5.07, 12.185], [-1.42, 8.387, 12.366], [-0.117, 2.672, 12.46], [-6.307, 5.541, 12.742], [-2.725, 2.116, 12.851], [-1.575, 5.867, 13.668], [2.13, 3.226, 13.939], [-0.608, 0.988, 14.031], [-4.519, 3.959, 14.226], [-2.816, 8.505, 14.628], [-4.387, 6.348, 14.672], [-0.538, 3.361, 14.888], [1.115, 5.708, 14.917], [-0.364, 7.591, 15.751], [-2.722, 4.215, 15.797], [-6.683, 6.96, 15.83], [-4.265, 10.34, 15.814], [-2.535, 6.618, 16.282], [1.372, 3.819, 16.417], [-1.533, 1.674, 16.944], [-5.409, 4.493, 16.779], [-0.553, 5.191, 17.409], [-4.448, 7.976, 17.409], [-3.458, 3.069, 17.906], [-7.37, 5.812, 17.894], [-1.701, 7.656, 18.428], [2.22, 4.854, 18.527], [-3.248, 5.46, 18.394], [0.679, 2.658, 18.485], [-3.15, 9.536, 19.504], [0.764, 6.754, 19.531], [-5.519, 6.189, 19.437], [-1.6, 3.401, 19.47], [-5.345, 8.543, 20.096], [-1.418, 5.766, 20.009], [-0.339, 0.932, 20.55], [-4.26, 3.717, 20.481], [0.516, 4.285, 21.116], [-3.367, 7.114, 21.018]]}, "structure_relaxed_in_r2scan": {"lattice_angstrom": [[3.921, 5.545, 0.0], [-7.841, 5.545, 0.0], [-1.28, 2.438, 37.276]], "species": ["Ni", "Ni", "Ga", "Ga", "Ga", "Ga", "Ga", "Ga", "Ga", "Ga", "Ni", "Ni", "Sc", "Sc", "Sc", "Sc", "Si", "Ge", "Ge", "Si", "Ge", "Si", "Ge", "Sc", "Si", "Si", "Ge", "Si", "Si", "Ge", "Ge", "Si", "Ge", "Si", "Si", "Si", "Ge", "Ge", "Ge", "Si", "Si", "Si", "Ge", "Ge", "Ge", "Si", "Si", "Si", "Ge", "Ge", "Ge", "Si", "Si", "Si", "Ge", "Ge", "Ge", "Si", "Si", "Si", "Ge", "Ge", "Ge", "Si", "Si", "Si", "Ge", "Ge", "Ge", "Si", "Si", "Si", "Ge", "Ge", "Ge", "Ge", "Ge", "Si", "Ge", "Si", "Si", "Si", "Si", "Ge", "Ge", "Si", "Ge", "Sc", "Sc", "Ge", "Ge", "Si", "Si", "Si", "Sc", "Sc", "Sc", "Sc", "Ni", "Ni", "Ga", "Ga", "Ga", "Ga", "Ga", "Ga", "Ga", "Ga", "Ni", "Ni", "Sc", "Sc", "Sc", "Sc", "Ni", "Ni", "Ga", "Ga", "Ga", "Ga", "Ga", "Ga", "Ga", "Ga", "Ni", "Ni", "Sc", "Sc", "Sc", "Sc"], "cartesian_positions_angstrom": [[-0.946, 8.248, -15.663], [2.984, 5.439, -15.63], [0.771, 4.385, -15.207], [-3.13, 7.169, -15.11], [-0.804, 2.224, -15.031], [-4.717, 5.016, -14.922], [-0.668, 6.264, -14.369], [-4.648, 9.068, -14.279], [-3.026, 2.981, -14.147], [-7.072, 5.846, -13.868], [1.049, 2.697, -13.487], [-2.663, 5.464, -13.402], [-1.865, 8.511, -12.92], [1.744, 5.943, -12.963], [-4.711, 6.929, -12.31], [-1.121, 3.435, -12.215], [-1.038, 6.092, -11.829], [-3.798, 4.383, -11.722], [-4.004, 9.886, -11.802], [1.546, 3.391, -11.408], [-2.567, 7.48, -10.29], [0.402, 5.102, -10.207], [-1.621, 1.361, -10.03], [-0.023, 8.008, -10.065], [-3.966, 5.671, -9.736], [-3.745, 11.032, -9.724], [-5.916, 7.06, -9.693], [-1.903, 2.714, -7.932], [-1.99, 8.262, -7.934], [-0.015, 4.213, -7.927], [-3.914, 4.179, -7.822], [1.943, 2.833, -7.754], [-3.893, 9.695, -7.774], [-3.91, 5.556, -5.856], [-7.839, 5.557, -5.853], [-0.005, 5.539, -5.913], [-1.941, 6.932, -5.91], [-5.883, 6.93, -5.86], [1.957, 6.939, -5.909], [-1.96, 8.317, -3.921], [-5.881, 8.317, -3.921], [-1.96, 2.772, -3.921], [-3.921, 4.158, -3.921], [-3.921, 9.703, -3.921], [0.0, 4.158, -3.921], [-3.921, 5.545, -1.96], [0.0, 0.0, -1.96], [0.0, 5.545, -1.96], [-1.96, 6.931, -1.96], [-5.881, 6.931, -1.96], [1.96, 6.931, -1.96], [-1.96, 8.317, 0.0], [-5.881, 8.317, 0.0], [-1.96, 2.772, 0.0], [-3.921, 4.158, 0.0], [-3.921, 9.703, 0.0], [0.0, 4.158, 0.0], [-3.921, 5.545, 1.96], [-7.841, 5.545, 1.96], [0.0, 5.545, 1.96], [-1.96, 6.931, 1.96], [-5.881, 6.931, 1.96], [1.96, 6.931, 1.96], [-1.96, 8.317, 3.921], [1.96, 2.772, 3.921], [-1.96, 2.772, 3.921], [-3.921, 4.158, 3.921], [-3.921, 9.703, 3.921], [0.0, 4.158, 3.921], [-3.947, 5.541, 5.879], [-7.844, 5.51, 5.931], [-0.013, 5.562, 5.842], [-1.987, 6.92, 5.858], [-5.899, 6.936, 5.912], [1.972, 6.906, 5.849], [-0.003, 4.139, 7.746], [-3.976, 4.102, 7.801], [-2.016, 8.268, 7.819], [-3.951, 9.68, 7.94], [-1.975, 2.774, 7.769], [-5.907, 8.266, 7.927], [0.106, 5.713, 9.552], [-3.975, 5.511, 9.754], [-1.969, 6.982, 9.822], [2.005, 7.021, 9.824], [-3.945, 11.089, 9.945], [-5.904, 7.025, 10.028], [-1.63, 4.033, 10.501], [-3.802, 7.776, 11.734], [0.543, 5.038, 11.936], [-3.62, 4.743, 12.09], [2.969, 5.014, 12.104], [-1.443, 8.482, 12.443], [-0.183, 2.778, 12.533], [-6.277, 5.625, 12.75], [-2.73, 2.079, 12.829], [-1.515, 5.793, 13.651], [2.116, 3.268, 13.899], [-0.586, 0.965, 14.004], [-4.474, 4.014, 14.247], [-2.764, 8.489, 14.674], [-4.375, 6.415, 14.665], [-0.546, 3.336, 14.934], [1.133, 5.732, 14.922], [-0.363, 7.595, 15.76], [-2.701, 4.205, 15.827], [-6.664, 6.984, 15.829], [-4.23, 10.345, 15.784], [-2.528, 6.614, 16.292], [1.391, 3.845, 16.412], [-1.54, 1.661, 16.982], [-5.382, 4.552, 16.776], [-0.532, 5.19, 17.42], [-4.413, 8.008, 17.408], [-3.445, 3.061, 17.93], [-7.358, 5.784, 17.892], [-1.68, 7.664, 18.456], [2.232, 4.857, 18.565], [-3.226, 5.465, 18.418], [0.696, 2.643, 18.497], [-3.147, 9.532, 19.529], [0.778, 6.751, 19.549], [-5.51, 6.188, 19.419], [-1.573, 3.401, 19.474], [-5.34, 8.524, 20.132], [-1.406, 5.765, 20.036], [-0.311, 0.949, 20.602], [-4.232, 3.722, 20.524], [0.557, 4.285, 21.13], [-3.361, 7.073, 21.016]]}}], "notes_on_the_results": {"notes": ["in its cell the two crystals have mixed, so the interface isn't abrupt: the barrier there is that of the mixed layer found, and not of the contact's own crystal and face, and the interface energy includes the heat of that reaction, as far as this thin cell and short search let it go", "the search could add or remove atoms at the chemical potentials given, as if from a reservoir, and the interface energy includes what that gained; had the two crystals been their only source, with pure elements left over, the same cells would give 2.37 J/m², or less if those elements reacted in turn"]}, "run_times": ["structure search with the learned potential PET-MAD (130 atoms): 548 s on 16 vCPUs (Intel Xeon).", "r²SCAN relaxation in our DFT code (130 atoms): 177 s on 16 vCPUs (AMD EPYC).", "r²SCAN single point in our DFT code (130 atoms): 1,041 s on 16 vCPUs (Intel Xeon)."]}